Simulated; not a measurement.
{"formula": "Ti3TaIr2", "space_group": "P4/mmm", "property": "Bader charges", "method": {"name": "r²SCAN, with Bader's analysis of the density", "program": "our DFT code", "known_error": "In our tests on over 100 crystals, our DFT code's and VASP's mean charges of an element differed by 0.01 e in the median, and by about 0.3 e at most, in perchlorates, where our DFT code's match a calculation with all the electrons."}, "notes": ["Sites are numbered by element in the order of the structure's list, and are given only where an element's atoms differ by 0.05 e or more.", "A Bader charge is not an oxidation state: in a salt it's usually smaller, and in an alloy it also counts how the atoms share the space.", "Our own script averages the atoms' charges, and gives any maximum of the density on a bond between two like atoms of a non-metal or metalloid to those atoms.", "Electrons between the atoms, as in an electride, count as an atom's unless the density has a maximum there.", "The values leave out spin–orbit coupling."], "structure": {"cell": {"a": 3.124, "c": 9.604}, "sites": [["Ti", "1a", 0, 0, 0], ["Ti", "2g", 0, 0, 0.3223], ["Ta", "1d", 0.5, 0.5, 0.5], ["Ir", "2h", 0.5, 0.5, 0.1568]], "relaxed_in": "r²SCAN", "starting_structure": "a calculated one from the Alexandria database"}, "values": {"mean_charges_e": {"Ti": 1.34, "Ta": -0.69, "Ir": -1.66}, "charges_of_unlike_sites_e": {"Ti1": 1.58, "Ti2": 1.21}, "mean_basin_volumes_Å3": {"Ti": 9.7, "Ta": 21.1, "Ir": 21.8}}, "ground_state": {"method": "r²SCAN", "program": "our DFT code", "energy_above_hull_meV_per_atom": 85, "magnetic_order": "none"}, "run_times": {"this_property": ["Our DFT code, r²SCAN single point with Bader charges (6 atoms, 968 k-points): 27 s on 4 vCPUs (Intel Xeon)."]}}